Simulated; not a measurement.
{"formula": "Al2CS", "space_group": "P-4m2", "property": "point defect", "of": {"defect": "Si on Al's site"}, "method": {"name": "HSE06 supercell at one k-point, with the atoms held where r²SCAN left them after a search in PBEsol, and corrected for its size", "program": "VASP 6.6.1, with our DFT code for the band gap and the permittivities, and pydefect 0.10.1 for the correction"}, "notes": ["Charges from +1 to −1 were calculated, in a supercell of 64 atoms whose images lie 10.3 Å apart. There, at one mean-value k-point, away from Γ, VASP relaxed ten defect structures with PBEsol, and then, with r²SCAN, the best at each charge that the defect held. A relaxation stops, often at its first step in the second functional, once it is predicted to gain under 4 meV more in the first or 8 meV in the second, and that gain is counted. One that runs out of steps may have up to 50 meV left. The size correction (after Kumagai and Oba) uses a static permittivity of 9.4 to 11.0 by axis.", "Only the nearest neighbours are listed, so longer bonds may be left out.", "A shallow level's depth isn't the hybrid's own, since the model takes its mass and permittivity from the study in r²SCAN."], "caution": "Some of these results are doubtful; see the notes after them.", "structure": {"cell": {"a": 3.443, "c": 5.131}, "sites": [["Al", "2g", 0, 0.5, 0.1885], ["C", "1a", 0, 0, 0], ["S", "1c", 0.5, 0.5, 0.5]], "relaxed_in": "r²SCAN", "starting_structure": "a calculated one from the Open Quantum Materials Database"}, "values": {"host_band_gap_eV": 1.19, "stable_charges": [1, 0], "transition_levels": [{"charges": "+1/0", "above_valence_band_eV": 1.15, "below_conduction_band_eV": 0.04, "kind": "shallow donor"}]}, "ground_state": {"method": "r²SCAN", "program": "our DFT code", "energy_above_hull_meV_per_atom": 48, "magnetic_order": "none"}, "notes_on_the_results": {"notes": ["VASP then ran HSE06 on two of the defect's structures and on the perfect cell, with the atoms held. Those are the states that were stable in r²SCAN or might become so, and the hybrid hasn't tested any other charge. The valence-band top is the perfect cell's highest level, moved by r²SCAN's step from its k-point to the true top, and the gap of 1.2 eV is HSE06's by our DFT code.", "As the Fermi level rises through the gap, the defect's charge goes from +1 to 0. (+1/0) is shallow: no deeper state of its electron was found, and a hydrogen-like model with a calculated band mass of 0.28 free-electron masses binds it by roughly 0.039 eV. No negative state was found to be stable in the gap.", "Counting from the valence-band top, the study from r²SCAN's energies, in the same gap, has (+1/0) shallow, about 0.039 eV from the conduction-band bottom by a hydrogen-like model.", "At a charge of +1, it has 2 C at 1.85 Å and 2 S at 2.26 Å, where Al had 2 C at 1.97 Å and 2 S at 2.35 Å.", "In HSE06 some of the charge is in a band at a charge of 0, so that state is left out.", "At a charge of −1 the extra electrons spread widely from each of the search's usual starting structures that settled in PBEsol, whose conduction band lies too low. So four distorted starting structures were relaxed again at a k-point where that band lies 1.23 eV higher. None gave a settled structure with those electrons localised in the gap. A DX centre isn't ruled out.", "These further numbers aren't settled. A state at a charge of 0 isn't counted, since some of the charge is in a band. If it is counted, then by HSE06's own states, at +1 and 0, (+1/0) lies 0.39 eV inside the conduction band. The energy of so spread an electron depends on the cell. At its one k-point, the perfect crystal's lowest empty level lies 0.82 eV above the conduction-band bottom, and the electron gains up to 0.13 eV by exchange with itself.", "The remaining notes are on the crystal's structure and ground state.", "The crystal lies 48 meV per atom above another structure of this formula, one from OQMD in space group I-42d.", "At its size, the gap in r²SCAN is typically 20 to 40% too narrow, by our tests, and can be under half the real one."], "on_the_method": {"known_error": "Twenty donors' levels were 0.13 eV from measured ones on average, but the eight deeper than 0.1 eV were 0.3 off and the worst 1.2."}}, "run_times": {"this_property": ["Our DFT code, r²SCAN single point (4 atoms, 150 k-points): 5 s on 4 vCPUs (Intel Xeon).", "Our DFT code, HSE06 single point with band energies (4 atoms, 256 k-points, bands at 1 k-point): 13 s on 16 vCPUs (Intel Xeon).", "Our DFT code, r²SCAN single point with band energies (4 atoms, 432 k-points, bands at 4 k-points): 8 s on 4 vCPUs (Intel Xeon).", "Our DFT code, r²SCAN DFPT Γ-point phonons, permittivity and Born charges with their ground state (4 atoms, 256 k-points, further k-points of its own for the field's response): 20 s on 4 vCPUs (AMD EPYC).", "pydefect, finite-size charge corrections, 10 runs: 2 to 3 s each on 4 vCPUs, summing to 23 s.", "Its runs, timed or not, include those on the perfect crystal, and the semilocal search for the defect's structures."]}}